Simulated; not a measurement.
{"formula": "Ti3Fe5", "space_group": "P4/mmm", "property": "plasma frequency and Fermi velocity", "method": {"name": "r²SCAN", "program": "The DFT code and BoltzTraP2 26.3.1", "known_error": "In our tests on 28 metals, its plasma frequencies missed the measured ones by 13% in the median and were mostly too high, most of all in the magnets Fe and FeSn, at 1.7 and 2.6 times the measured."}, "notes": ["BoltzTraP2 interpolated the bands from 468 irreducible k-points. The sums over the Fermi surface are at 300 K, without spin–orbit coupling. The plasma frequency is Drude's, unscreened. All electrons are taken to have one mean free path λ, which isn't calculated. Correlations that make electrons heavier are left out.", "These are the figures of the magnetic order that is given, and can change much with that order.", "The remaining notes are on the crystal's structure and ground state.", "r²SCAN puts the magnetic metals Cr, Fe and Co too low in energy beside many of their compounds, so one that has been made can seem unstable, most of all where that element is among its competing phases.", "r²SCAN can give a metal moments that are too large, or that the real one lacks, and can choose the wrong order."], "structure": {"cell": {"a": 2.991, "c": 11.766}, "sites": [["Ti", "1a", 0, 0, 0], ["Ti", "2h", 0.5, 0.5, 0.3751], ["Fe", "1b", 0, 0, 0.5], ["Fe", "2g", 0, 0, 0.2421], ["Fe", "2h", 0.5, 0.5, 0.1301]], "relaxed_in": "r²SCAN", "starting_structure": "a calculated one from the Alexandria database"}, "values": {"plasma_frequency_eV": 4.3, "rms_fermi_velocity_1e5_m_per_s": 3.5, "resistivity_times_mean_free_path_1e-16_ohm_m2": 9.98, "lowest_plasma_frequency_eV": 4.18, "highest_plasma_frequency_eV": 4.36, "resistivity_times_mean_free_path_along_best_axis_1e-16_ohm_m2": 9.32, "resistivity_times_mean_free_path_along_worst_axis_1e-16_ohm_m2": 11.6, "spin_polarisation_of_current_percent": 3}, "ground_state": {"method": "r²SCAN", "program": "dft", "energy_above_hull_meV_per_atom": 76, "magnetic_order": "ferrimagnetic"}, "notes_on_the_results": {"notes": ["The plasma frequency is 4.36 eV in the ab plane and 4.18 along c, with a root mean square of 4.30.", "The resistivity times λ is 9.32 × 10⁻¹⁶ Ω m² in the ab plane and 11.6 along c, with a harmonic mean of 9.98.", "The mean plasma frequency is 3.08 eV for the majority spin and 3.00 eV for the minority spin, which add in squares. In these sums the two spins have 0.31 and 0.45 states per eV and atom, with root-mean-square velocities of 3.93 and 3.17 × 10⁵ m/s. With one relaxation time, the current's spin polarisation is 3%, in favour of the majority spin."]}, "run_times": {"this_property": ["r²SCAN single point with band energies, 5 runs (8 atoms, 1,152 k-points, spin-polarised): from 12 s (bands at 198 k-points) to 34 s (bands at 320 k-points) on 16 vCPUs, summing to 1.8 min.", "BoltzTraP2, band interpolation and Boltzmann transport, 3 runs (8 atoms): from 15 s (19 bands, 84 irreducible k-points) to 19 s (20 bands, 468 irreducible k-points) on 4 vCPUs (AMD EPYC), summing to 52 s.", "Together these used 33 vCPU-minutes."]}}